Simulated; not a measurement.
{"material": "amorphous SiO₂/largely crystalline HfO₂ with an oxide layer of 50% Ta and 50% Y, at 3.6×10¹⁴ cations/cm²", "family": "thinner and thicker dipole layers between amorphous silica and largely crystalline hafnia", "design": {"dopant": "Y", "codopant": "Ta", "share": 50, "cations": 4}, "added_cations_1e14_per_cm2": {"Ta": 1.81, "Y": 1.81}, "method": "Learned potentials made this structure. NEP89 quenched the two films, and PET-MAD relaxed them, and then, with every mass set to 25 u, melted the middle of the stack at 5000 K, held it at 3200 K for 4.5 ps, cooled it to 1400 K in 9 ps and then to 100 K, and relaxed it. r²SCAN at 500 eV (PAW, Γ point, dipole correction) then relaxed it for up to 12 steps, towards 0.12 eV/Å. Atoms tagged 0 stayed where the potentials put them, and those tagged 2 moved as one body. The undoped stacks' and crystalline oxides' values were calculated beforehand in the DFT code, with the same PAW files. A threshold shift is the vacuum step of a blank, which is the same stack with a layer of HfO₂, less this stack's. The blank's layer has as many cations as this one. What HSE06 adds to the blank is taken from a blank with eight. No cell was tested for whether bonds still join the silica to the hafnia.", "check_against_measurements": "At this dose the method failed its check. With La, Al and Y, mean shifts from the blank were 0.165 V off, where predicting no shift gives 0.166, though the three came out in the measured order. From the stack with no layer, which wasn't the check's zero, they were 0.05 V off. The measured values were interpolated or scaled from other doses, and the other elements and quantities are unchecked at this one. Measured with Ta alone, in other stacks: about +0.1 V from a cap of unknown dose (Sato et al., VLSI Symposium 2008). Measured with Y alone, in other stacks: −0.14 V for 0.1 nm of its oxide, and −0.22 V for 0.7 nm (Zheng et al., IEEE Transactions on Electron Devices, 2022).", "limits": "There is no silicon channel, gate metal or fixed charge, and the layer was put at the interface by hand. The potentials have no explicit long-range electrostatics. PET-MAD's energies favour large dipoles more than r²SCAN's do, so it probably exaggerates differences between layers. The slab's free faces can set its gap. The melt's height is fixed by an assumed volume for each oxide, which the added thickness mostly repeats.", "note": "This is one small glass. Its step scatters from glass to glass by 0.6 to 1.2 V, depending on the layer, so only the mean of many is a prediction. A state's shares are as the DFT code divides it among the atoms, and another division would give other shares.", "zero_of_the_shifts": "The blank only adds HfO₂ to HfO₂, which should shift nothing, yet its vacuum step lies 0.21 ± 0.05 V from that of the stack with no layer, for an unknown cause. So the zero of these shifts is unsure by about that much, and those from the blank were mostly more negative than the measured ones. This layer's mean shift is negative from the blank and positive from the stack with no layer, so the calculation doesn't show which way it moves a threshold.", "threshold_shift_of_all_cells_V": {"mean": -0.13, "standard_error": 0.082, "cells": 127, "mean_from_the_stack_with_no_layer": 0.084}, "r2SCAN": {"vacuum_step_hafnia_less_silica_eV": -3.519, "slab_gap_eV": 2.175, "highest_filled_state_shares": {"O": 0.96, "Si": 0.04, "Hf": 0.0, "Ta": 0.0, "Y": 0.01}, "lowest_empty_state_shares": {"O": 0.41, "Si": 0.0, "Hf": 0.58, "Ta": 0.0, "Y": 0.0}, "threshold_shift_V": 2.532, "largest_force_left_eV_per_angstrom": 0.113, "dopants": {"Ta": {"effective_coordination_number": 4.19, "oxygen_bond_angstrom": 1.885, "share_of_its_oxygens_on_Si": 0.25, "share_of_its_oxygens_on_Hf": 0.62}, "Y": {"effective_coordination_number": 4.81, "oxygen_bond_angstrom": 2.238, "share_of_its_oxygens_on_Si": 0.55, "share_of_its_oxygens_on_Hf": 0.55}}, "Si_O_Si_bridges": 41, "oxygens_on_one_Si": 14, "O_O_bonds": 0}, "structure_from_the_learned_potentials": {"cell_angstrom": [10.5, 10.5, 28.0], "elements": "O O O O O O Si O O O O Si O Si O O O O O O Si Si O O O Si O O Si Si O O Si O O O Si Si O O O Si O Si O Si O O O O O Si Si Si O O Si Si O Si O Si O Si O O O Si O O O Si O O O Hf O O O Hf Hf Hf O O O Hf Hf O O O O O O O O O O O Hf O O Hf O Hf O Hf O O Hf Hf O O Hf O O Hf Hf Hf O O O O O Hf Hf Hf O O O O O O Hf O O O Hf Hf O O Hf Hf O O O Ta O O Ta Y O O O Y O O", "tags": "100011010110110101000100011010111101001101001011100110001101101100100010121122221211212212122221111112212112212121122112222121111212211211122212111111111111", "positions_angstrom": [[0.145, 4.77, 12.52], [0.661, 9.747, 8.115], [6.392, 0.08, 5.85], [7.056, 6.276, 7.74], [9.051, 0.988, 11.651], [6.617, 4.495, 9.68], [3.548, 4.322, 8.362], [0.794, 2.44, 11.564], [1.014, 5.761, 5.492], [3.814, 9.345, 12.358], [9.674, 8.248, 13.253], [2.032, 4.522, 5.791], [3.772, 6.879, 11.563], [6.575, 9.3, 9.892], [0.21, 8.219, 5.997], [8.57, 2.062, 9.382], [8.786, 9.761, 6.84], [3.619, 5.395, 9.525], [6.623, 9.384, 8.264], [3.448, 2.837, 9.009], [7.683, 5.137, 8.671], [3.75, 8.419, 11.016], [4.848, 4.446, 7.392], [6.923, 8.059, 5.915], [3.56, 4.6, 5.139], [10.408, 6.004, 9.444], [7.055, 2.729, 11.503], [0.083, 6.417, 7.903], [1.711, 9.886, 9.373], [8.781, 2.547, 7.864], [7.632, 8.363, 10.597], [2.428, 4.533, 11.697], [0.024, 3.982, 16.698], [9.653, 2.812, 17.512], [0.452, 0.403, 5.737], [9.478, 5.222, 16.948], [10.4, 6.648, 6.293], [6.131, 1.59, 6.417], [0.229, 7.022, 10.591], [0.548, 0.136, 13.061], [1.228, 3.154, 5.342], [0.868, 4.03, 11.277], [7.602, 1.926, 6.977], [0.953, 1.858, 6.303], [2.417, 8.618, 10.096], [5.069, 4.354, 5.786], [8.787, 5.798, 9.653], [5.059, 8.777, 10.166], [7.488, 5.318, 12.163], [2.431, 1.623, 6.912], [10.278, 2.245, 7.357], [0.167, 0.932, 11.692], [7.819, 1.524, 10.736], [3.51, 1.493, 8.105], [5.62, 2.829, 5.466], [5.017, 1.381, 7.571], [10.437, 9.417, 13.971], [6.61, 4.298, 11.333], [8.871, 6.285, 5.807], [3.767, 5.337, 11.131], [0.815, 0.164, 10.448], [7.275, 6.494, 6.148], [5.01, 4.486, 11.681], [2.131, 8.665, 16.117], [2.263, 4.556, 7.403], [8.531, 4.134, 7.732], [6.755, 0.356, 10.422], [10.399, 9.663, 6.669], [6.222, 5.468, 5.393], [3.064, 0.186, 8.914], [1.141, 8.796, 14.897], [7.186, 9.444, 6.729], [7.564, 1.23, 16.056], [3.973, 10.329, 22.849], [3.763, 4.053, 18.898], [8.908, 8.305, 18.611], [9.209, 2.683, 20.847], [7.469, 7.889, 22.803], [7.475, 10.332, 22.851], [5.72, 3.93, 22.431], [5.576, 3.119, 18.824], [7.472, 1.272, 21.326], [4.413, 0.575, 15.064], [7.194, 1.565, 19.171], [3.97, 2.636, 22.798], [4.133, 3.317, 15.702], [3.975, 6.517, 21.325], [9.222, 0.153, 21.037], [3.681, 8.575, 15.599], [3.97, 5.08, 22.857], [3.931, 9.421, 18.67], [2.215, 2.676, 20.846], [0.475, 5.076, 22.861], [9.217, 7.93, 20.845], [5.724, 0.154, 21.034], [0.507, 3.844, 15.235], [0.387, 6.018, 19.253], [6.822, 9.669, 14.212], [2.325, 2.533, 18.657], [7.248, 8.999, 19.235], [7.266, 4.104, 18.237], [5.725, 9.182, 22.423], [5.718, 2.68, 20.843], [2.482, 5.8, 18.269], [7.47, 5.081, 22.861], [9.214, 4.834, 18.968], [3.23, 4.949, 16.54], [0.465, 2.634, 22.801], [9.219, 3.931, 22.435], [5.499, 8.248, 18.624], [5.724, 5.401, 21.041], [3.99, 1.438, 19.189], [7.472, 6.52, 21.331], [3.951, 6.728, 19.245], [2.853, 2.089, 16.826], [2.226, 9.178, 22.424], [0.476, 6.514, 21.328], [4.278, 0.388, 17.001], [2.649, 6.288, 14.261], [2.231, 7.926, 20.839], [7.465, 2.638, 22.804], [3.979, 7.887, 22.797], [9.223, 5.404, 21.049], [1.906, 9.712, 19.055], [3.972, 1.268, 21.323], [1.716, 4.678, 13.83], [0.325, 8.728, 18.912], [8.004, 6.406, 19.021], [0.967, 1.073, 19.173], [0.48, 7.885, 22.795], [5.372, 2.222, 17.082], [2.224, 5.398, 21.038], [9.223, 9.183, 22.429], [8.984, 10.281, 17.728], [5.524, 6.909, 17.12], [0.473, 10.325, 22.854], [4.293, 6.5, 15.372], [4.825, 9.35, 14.015], [2.148, 10.03, 17.035], [2.22, 0.15, 21.035], [0.471, 1.266, 21.328], [2.221, 3.93, 22.431], [8.18, 7.965, 16.627], [5.725, 7.929, 20.839], [5.586, 4.778, 15.436], [7.73, 9.71, 15.779], [0.541, 4.496, 9.772], [9.426, 10.093, 15.076], [8.317, 1.462, 17.683], [7.232, 5.788, 16.51], [2.03, 7.352, 17.084], [3.136, 3.347, 14.078], [5.998, 9.73, 17.01], [8.821, 7.01, 11.726], [5.471, 7.433, 14.174], [1.135, 4.086, 17.919]]}, "structure_after_r2SCAN": {"cell_angstrom": [10.5, 10.5, 28.0], "elements": "O O O O O O Si O O O O Si O Si O O O O O O Si Si O O O Si O O Si Si O O Si O O O Si Si O O O Si O Si O Si O O O O O Si Si Si O O Si Si O Si O Si O Si O O O Si O O O Si O O O Hf O O O Hf Hf Hf O O O Hf Hf O O O O O O O O O O O Hf O O Hf O Hf O Hf O O Hf Hf O O Hf O O Hf Hf Hf O O O O O Hf Hf Hf O O O O O O Hf O O O Hf Hf O O Hf Hf O O O Ta O O Ta Y O O O Y O O", "tags": "100011010110110101000100011010111101001101001011100110001101101100100010121122221211212212122221111112212112212121122112222121111212211211122212111111111111", "positions_angstrom": [[0.035, 4.895, 12.497], [0.661, 9.747, 8.115], [6.392, 0.08, 5.85], [7.056, 6.276, 7.74], [9.02, 1.049, 11.653], [6.588, 4.509, 9.662], [3.548, 4.322, 8.362], [0.758, 2.526, 11.632], [1.014, 5.761, 5.492], [3.688, 9.468, 12.377], [9.522, 8.35, 13.342], [2.032, 4.522, 5.791], [3.777, 6.951, 11.586], [6.557, 9.367, 9.886], [0.21, 8.219, 5.997], [8.573, 2.109, 9.397], [8.786, 9.761, 6.84], [3.578, 5.402, 9.538], [6.623, 9.384, 8.264], [3.448, 2.837, 9.009], [7.683, 5.137, 8.671], [3.72, 8.498, 11.046], [4.848, 4.446, 7.392], [6.923, 8.059, 5.915], [3.56, 4.6, 5.139], [10.396, 6.037, 9.445], [7.031, 2.789, 11.516], [0.083, 6.417, 7.903], [1.693, 9.923, 9.376], [8.781, 2.547, 7.864], [7.626, 8.45, 10.602], [2.366, 4.689, 11.78], [-0.241, 4.53, 16.831], [9.366, 3.3, 17.505], [0.452, 0.403, 5.737], [9.21, 5.762, 17.139], [10.4, 6.648, 6.293], [6.131, 1.59, 6.417], [0.193, 7.087, 10.576], [0.45, 0.221, 13.09], [1.228, 3.154, 5.342], [0.84, 4.109, 11.322], [7.602, 1.926, 6.977], [0.953, 1.858, 6.303], [2.384, 8.66, 10.132], [5.069, 4.354, 5.786], [8.779, 5.801, 9.664], [5.046, 8.868, 10.234], [7.424, 5.41, 12.113], [2.431, 1.623, 6.912], [10.278, 2.245, 7.357], [0.135, 1.01, 11.689], [7.793, 1.589, 10.729], [3.51, 1.493, 8.105], [5.62, 2.829, 5.466], [5.017, 1.381, 7.571], [10.184, 9.61, 14.011], [6.568, 4.351, 11.308], [8.871, 6.285, 5.807], [3.734, 5.406, 11.14], [0.82, 0.246, 10.459], [7.275, 6.494, 6.148], [4.966, 4.526, 11.675], [1.824, 9.138, 16.3], [2.263, 4.556, 7.403], [8.531, 4.134, 7.732], [6.73, 0.427, 10.4], [10.399, 9.663, 6.669], [6.222, 5.468, 5.393], [3.064, 0.186, 8.914], [0.744, 9.119, 15.166], [7.186, 9.444, 6.729], [7.287, 1.699, 16.136], [3.705, 10.906, 23.022], [3.51, 4.592, 19.08], [8.625, 8.877, 18.75], [8.941, 3.26, 21.021], [7.201, 8.466, 22.977], [7.207, 10.909, 23.025], [5.452, 4.507, 22.605], [5.318, 3.621, 18.985], [7.204, 1.849, 21.5], [4.094, 0.987, 15.163], [6.959, 2.112, 19.318], [3.702, 3.213, 22.972], [3.876, 3.854, 15.91], [3.707, 7.094, 21.499], [8.954, 0.73, 21.211], [3.338, 9.032, 15.693], [3.701, 5.657, 23.03], [3.658, 9.974, 18.822], [1.947, 3.253, 21.02], [0.207, 5.653, 23.035], [8.949, 8.507, 21.019], [5.456, 0.73, 21.208], [0.311, 4.5, 15.381], [0.127, 6.551, 19.443], [6.489, 10.184, 14.314], [2.073, 3.072, 18.82], [6.988, 9.581, 19.389], [6.987, 4.654, 18.426], [5.456, 9.758, 22.597], [5.45, 3.257, 21.017], [2.221, 6.314, 18.485], [7.202, 5.658, 23.034], [8.936, 5.399, 19.143], [2.961, 5.481, 16.752], [0.197, 3.211, 22.975], [8.951, 4.508, 22.609], [5.228, 8.81, 18.77], [5.456, 5.978, 21.215], [3.734, 2.007, 19.398], [7.204, 7.097, 21.505], [3.679, 7.29, 19.437], [2.608, 2.589, 17.012], [1.958, 9.755, 22.598], [0.208, 7.091, 21.502], [4.0, 0.872, 17.071], [2.444, 6.701, 14.334], [1.963, 8.502, 21.013], [7.196, 3.215, 22.978], [3.711, 8.464, 22.97], [8.955, 5.981, 21.223], [1.641, 10.257, 19.213], [3.704, 1.844, 21.497], [1.528, 5.083, 13.854], [0.038, 9.307, 19.108], [7.743, 6.974, 19.201], [0.707, 1.632, 19.342], [0.212, 8.462, 22.969], [5.121, 2.71, 17.236], [1.956, 5.975, 21.212], [8.955, 9.76, 22.603], [8.752, 10.82, 17.799], [5.232, 7.429, 17.315], [0.205, 10.902, 23.028], [3.992, 6.991, 15.541], [4.535, 9.752, 14.086], [1.861, 10.529, 17.174], [1.952, 0.727, 21.209], [0.203, 1.843, 21.502], [1.953, 4.507, 22.605], [7.884, 8.5, 16.794], [5.457, 8.506, 21.013], [5.311, 5.294, 15.644], [7.452, 10.222, 15.844], [0.552, 4.547, 9.806], [9.081, 10.396, 14.976], [8.032, 1.979, 17.774], [6.951, 6.353, 16.673], [1.782, 7.874, 17.331], [2.911, 3.777, 14.282], [5.709, 10.219, 17.144], [8.788, 7.088, 11.7], [5.255, 7.903, 14.41], [0.828, 4.592, 18.1]]}, "run_times": ["melt and quench of 2 cells with the learned potential PET-MAD, 64 runs (156 atoms): 2,221 to 5,518 s each on 4 vCPUs (AMD EPYC, Intel Xeon).", "r²SCAN relaxation, 127 runs (156 atoms): 96 to 543 s each on 16 vCPUs (AMD EPYC, Intel Xeon).", "HSE06 single point, 4 runs (156 atoms): 345 to 803 s each on 16 vCPUs (AMD EPYC, Intel Xeon)."]}